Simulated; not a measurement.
{"formula": "CuBr", "space_group": "F-43m", "property": "relaxed structure and ground state", "method": {"name": "vdW-DF2", "program": "VASP 6.6.1", "in_general": "The crystal is relaxed with density functional theory in VASP, a plane-wave PAW code, using vdW-DF2, a nonlocal van der Waals functional, with spin. DFT starts from a learned potential's guess (PET-MAD or PET-OMat) where that lies near the starting structure, and from the starting structure too where the guess goes far. A few collinear magnetic orders are tried wherever a moment survives, and the relaxation keeps the starting symmetry unless such an order lowers it. All this is at 0 K, for perfectly ordered crystals, without zero-point energy, spin–orbit coupling or a Hubbard U. VASP gives the energies, forces and stresses, and our own optimiser moves the atoms and the cell, with the stress corrected for the finite cutoff."}, "values": {"volume_Å3_per_atom": 26.12, "density_g_per_cm3": 4.56, "formation_energy_eV_per_atom": -0.372, "band_gap_eV": 0.2, "least_direct_gap_eV": 0.2, "magnetic_order": "none"}, "structure": {"cell": {"a": 5.934}, "sites": [["Cu", "4a", 0, 0, 0], ["Br", "4c", 0.25, 0.25, 0.25]], "relaxed_in": "vdW-DF2", "starting_structure": "a measured one from the Crystallography Open Database", "before_relaxation": {"space_group": "F-43m", "cell": {"a": 5.695}, "sites": [["Cu", "4a", 0, 0, 0], ["Br", "4c", 0.25, 0.25, 0.25]]}}, "measured": ["Measured at an unlisted temperature: a = 5.695 Å (Hull and Keen, Physical Review B, 1994; COD 9013929). The relaxed volume is 13.1% larger."], "notes_on_the_results": {"notes": ["Relaxed CuBr: space group F-43m, 2 atoms in the primitive cell, 26.12 Å³ per atom, 4.56 g/cm³", "Neighbours: Cu has 4 Br at 2.57 Å [CuBr₄ tetrahedron]. Br has 4 Cu at 2.57 Å.", "Formation energy: −0.372 eV per atom, from fcc Cu (space group Fm-3m) and solid Br₂ (space group Cmce).", "Magnetism: no moments. No lower state came from starting with parallel or opposed spins.", "Band gap (vdW-DF2): 0.20 eV, direct, at Γ."]}, "run_times": {"this_calculation": ["VASP, vdW-DF2 single point, 5 runs: from 8 s (2 atoms, 6×6×6 k-mesh, light settings) to 20 s (4 atoms, 108 k-points, spin-polarised, light settings) on 16 vCPUs, summing to 57 s.", "The learned potential PET-OMat, finite-difference Hessian to precondition DFT's relaxation (2 atoms): 13 s on 4 vCPUs (AMD EPYC).", "VASP, vdW-DF2 relaxation (2 atoms, 6×6×6 k-mesh, 4 steps): 29 s on 16 vCPUs (Intel Xeon).", "VASP, vdW-DF2 single point with band energies (2 atoms, 7×7×7 k-mesh, bands at 98 k-points): 15 s on 16 vCPUs (AMD EPYC).", "Together these used 28 vCPU-minutes."]}}